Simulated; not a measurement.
{"formula": "SrLaTi2O6", "space_group": "I-42m", "property": "relaxed structure and formation energy", "method": {"name": "r²SCAN+U (U = 1.4 eV on Ti)", "program": "dft", "known_error": "On oxides and halides with a U in our tests, it missed measured formation enthalpies by 0.03 eV per atom and volumes by 1% on average. Its competing phases and elements may have used any of our builds. Put on one zero, their energies agreed within 0.13 meV per atom in nine of ten, but about one magnetic run in fifty ended in another state."}, "notes": ["A learned potential took the relaxation's first steps, and DFT finished it. No distortion of lower symmetry was looked for, except any that an order of spins or orbitals brings, so the crystal may be unstable against one.", "The hull is built from a list of measured and predicted phases of these elements, in the same method. Most of those were relaxed by a learned potential and then loosely by DFT, which in a few left the potential's cell as it was.", "The energies of the metals with a U, and of O₂, F₂ and Cl₂, each have a shift that is fitted to measured formation enthalpies.", "The states at the Fermi level are averaged over about 0.1 eV.", "A label such as O1 counts that element's sites, in the structure's order.", "The formation energy is relative to fcc Sr (ferromagnetic in r²SCAN, unlike the real metal; the moments lower that metal by about 8 meV per Sr atom), double hcp La, Ti's fitted energy and O₂'s fitted energy.", "r²SCAN+U can choose the wrong magnetic order, or give one to a crystal that really has none.", "A U can give moments to a compound with one d electron that really has none, as it does the metal SrVO₃, and VO₂, whose ions really pair."], "caution": "Some of these results are doubtful; see the notes after them.", "structure": {"cell": {"a": 5.526, "c": 7.934}, "sites": [["Sr", "2a", 0, 0, 0], ["La", "2b", 0, 0, 0.5], ["Ti", "4d", 0, 0.5, 0.25], ["O", "4c", 0, 0.5, 0], ["O", "8i", 0.207, 0.207, 0.2554]], "relaxed_in": "r²SCAN+U (U = 1.4 eV on Ti)", "before_relaxation": {"source": "a calculated one, made by putting other elements into a structure from the Materials Project or the Crystallography Open Database and relaxing it with the learned potential PET-OMat", "space_group": "I-42m", "cell": {"a": 5.557, "c": 7.984}, "sites": [["Sr", "2a", 0, 0, 0], ["La", "2b", 0, 0, 0.5], ["Ti", "4d", 0, 0.5, 0.25], ["O", "4c", 0, 0.5, 0], ["O", "8i", 0.2057, 0.2057, 0.2559]]}}, "values": {"formation_energy_eV_per_atom": -3.512, "energy_above_hull_meV_per_atom": 11, "band_gap_eV": 0.0, "states_at_fermi_level_per_eV_per_atom": 0.2, "unenhanced_sommerfeld_coefficient_mJ_per_K2_per_mol_of_atoms": 0.46, "density_g_per_cm3": 5.73, "volume_Å3_per_atom": 12.12, "magnetic_order": "ferromagnetic", "kind_of_order_is_decided_in_this_method": true, "net_moment_μB_per_formula_unit": 1.0, "dimensions_of_bonding": 3, "is_polar": false, "nearest_neighbours_Å": {"Ti–O": 1.98, "La–O": 2.53, "Sr–O": 2.59}, "neighbours": {"Sr": "12 O (4 at 2.59, 4 at 2.76 and 4 at 3.00 Å) [SrO₁₂ cuboctahedron]", "La": "12 O (4 at 2.53, 4 at 2.76 and 4 at 3.06 Å) [LaO₁₂ cuboctahedron]", "Ti": "6 O at 1.98 Å [TiO₆ octahedron]", "O1": "2 Ti at 1.98 Å (180° apart), 2 Sr at 2.76 Å and 2 La at 2.76 Å", "O2": "2 Ti at 1.98 Å (160° apart), 2 La at 2.53 and 3.06 Å and 2 Sr at 2.59 and 3.00 Å"}, "shortest_distances_of_other_pairs_Å": {"Sr–Ti": 3.4, "La–Ti": 3.4, "Sr–La": 3.91, "Ti–Ti": 3.91}, "lowest_mixture_of_other_formulas": [{"formula": "Sr2LaTi3O9", "space_group": "P1", "share_of_atoms": 0.75, "formation_energy_eV_per_atom": -3.506, "structure_is_by_analogy": true}, {"formula": "LaTiO3", "space_group": "Pnma", "share_of_atoms": 0.25, "formation_energy_eV_per_atom": -3.576, "structure_is_from": "the Materials Project"}], "energy_above_that_mixture_meV_per_atom": 11}, "notes_on_the_results": {"notes": ["Through its 12 O, Sr shares faces with 6 La and 8 Ti, and corners with 12 Sr. Through its 12 O, La shares faces with 6 Sr and 8 Ti, and corners with 12 La. Through its 6 O, Ti shares faces with 4 Sr and 4 La, and corners with 6 Ti (Ti–O–Ti 160 to 180°).", "Another structure of this formula, one built by analogy with a form of SrPrMn₂O₆, in space group Pc, lies 7 meV per atom below the crystal. That structure has a formation energy of −3.520 eV per atom and 12.2 Å³ per atom, and is listed with 20 atoms in its primitive cell. On its own mesh of k-points, that structure's gap is 0.1 eV in r²SCAN+U (a full calculation may find another magnetic order, and a gap that differs by about 1 eV).", "The Ti ions lie on a symmetry axis and, by a rough count from the net moment, may have their d level partly filled, and no run started from a Jahn–Teller distortion that alternates from ion to ion. So r²SCAN+U could have missed a gap that needs such a distortion, or an order of the orbitals or charges.", "Occupations of the d shells' natural orbitals, out of 1 for each spin, with U = 1.4 eV on Ti: Ti, majority 0.32 × 2, 0.29, 0.26, 0.25 and minority 0.25 × 2, 0.13 × 3.", "The electrons with a U may settle in several states, and this is the lowest that a search found in this cell.", "Its electrons could fill whole bands, but these overlap the next by at least 1.15 eV.", "The crystal comes out as a metal with its U, which suits insulators: a U favours moments, and an order of charges or orbitals that would open a gap can be missed."]}, "run_times": {"relaxation_and_ground_state": ["r²SCAN+U single point, 12 runs: from 9 s (10 atoms, 6×6×6 k-mesh, light settings) to 36 s (10 atoms, 9×9×9 k-mesh, spin-polarised) on 4 vCPUs (AMD EPYC), summing to 4.4 min.", "r²SCAN+U single point, 8 runs (spin-polarised): from 14 s (20 atoms, 108 k-points, light settings) to 2.2 min (40 atoms, 256 k-points) on 16 vCPUs (AMD EPYC), summing to 5.5 min.", "r²SCAN+U search for the lowest filling of the orbitals, 2 runs (10 atoms, 3×3×3 k-mesh, spin-polarised, light settings): 7 to 66 s each on 4 vCPUs (AMD EPYC).", "r²SCAN+U relaxation, 7 runs: from 13 s (10 atoms, 7×7×7 k-mesh, spin-polarised, 5 steps) to 1.9 min (40 atoms, 100 k-points, spin-polarised, 4 steps) on 16 vCPUs (AMD EPYC), summing to 5.9 min.", "r²SCAN+U relaxation (10 atoms, 7×7×7 k-mesh, 6 steps): 29 s on 4 vCPUs (AMD EPYC).", "r²SCAN+U single point with band energies, 2 runs (10 atoms, 1,024 k-points, spin-polarised): 26 s (bands at 163 k-points) and 28 s (bands at 10 k-points) on 16 vCPUs (AMD EPYC).", "Together these used 3.7 vCPU-hours."]}}